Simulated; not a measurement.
{"formula": "MnSbS3", "space_group": "Pnma", "property": "band gap", "method": {"name": "HSE06, without phonons or spin–orbit coupling", "program": "dft", "known_error": "In our tests on 44 magnetic insulators of 3d metals, HSE06 missed the measured gap, mostly an edge of absorption, by 0.7 eV on average, and was usually too wide."}, "notes": ["Whether the gap is direct is judged in the zone of the magnetic cell, which is twice as large as the crystal's primitive cell and folds its bands.", "HSE06 can hold up moments and open a false gap in a compound that is really a metal, as many with one d electron or a mixed valence are.", "HSE06 with spin–orbit coupling isn't set up here for magnets.", "Spin–orbit coupling, which is left out, may change this gap.", "The remaining notes are on the crystal's structure and ground state.", "r²SCAN+rVV10 can give a metal moments that are too large, or that the real one lacks, and can choose the wrong order."], "caution": "The crystal's structure or ground state is in some doubt; see the notes after the results.", "structure": {"cell": {"a": 8.684, "b": 3.737, "c": 12.821}, "sites": [["Mn", "4c", 0.1448, 0.25, 0.0432], ["Sb", "4c", 0.0223, 0.25, 0.6474], ["S", "4c", 0.1661, 0.25, 0.4785], ["S", "4c", 0.2878, 0.25, 0.2008], ["S", "4c", 0.5065, 0.25, 0.6076]], "relaxed_in": "r²SCAN+rVV10", "starting_structure": "a calculated one from the Alexandria database"}, "values": {"band_gap_eV": 0.6, "gap_type": "indirect, but nearly direct", "least_direct_gap_eV": 0.63, "band_gap_with_spin_orbit_eV": null}, "ground_state": {"method": "r²SCAN+rVV10", "program": "dft", "energy_above_hull_meV_per_atom": 6, "band_gap_eV": 0.0, "band_gap_with_spin_orbit_eV": 0.0, "magnetic_order": "antiferromagnetic"}, "notes_on_the_results": {"notes": ["The structure was relaxed as a metal's, since r²SCAN+rVV10 leaves it no gap.", "The remaining notes are on the crystal's structure and ground state.", "Against the structure on which the magnetic orders were first compared, the lowest one's relaxation strains the crystal by up to 1.2% and shifts atoms by up to 0.07 Å.", "The ground state's bands, in r²SCAN+rVV10, touch or overlap only slightly, and that functional can close a real gap."]}, "run_times": {"this_property": ["HSE06 single point with band energies, 2 runs (40 atoms, 15 k-points, spin-polarised): 2.1 min (bands at 7 k-points) and 4.2 min (bands at 10 k-points) on 32 vCPUs (AMD EPYC).", "PBEsol+U single point, 2 runs (40 atoms, 4 k-points, spin-polarised): 17 to 20 s each on 4 vCPUs (AMD EPYC).", "PBEsol+U search for the lowest filling of the orbitals (40 atoms, 4 k-points, spin-polarised, light settings): 70 s on 4 vCPUs (AMD EPYC).", "HSE06 single point with band energies (40 atoms, 15 k-points, bands at 10 k-points, spin-polarised): 34 min on 32 vCPUs (AMD EPYC).", "Together these used 21 vCPU-hours."]}}